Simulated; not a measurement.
{"formula": "K2PdAs2", "space_group": "Cmcm", "property": "orbital make-up of the electronic states", "method": {"name": "r²SCAN+rVV10, with Löwdin's projections of the states", "program": "our DFT code", "known_error": "In our tests on 61 crystals, our DFT code and VASP agreed within 0.05 eV on a centre and 1 point on a share nine times in ten, but another choice of orbitals often changes a share by 10 to 60% of itself, and typically moves a centre by 0.1 eV, or by 0.3 for an early metal's d and 0.7 for a metal's p."}, "notes": ["Our DFT code projects the states on free atoms' orbitals, made orthogonal by Löwdin's method, and our own script averages over energy, so counts and shares are approximate.", "A shell's centre is the mean energy of the middle 80% of its filled states, over all its element's atoms, and its marks are the means around their 10% and 90% points. Its count includes its share of the bonds, so a formally empty shell has one too.", "Energies are from the valence-band top, and states are counted down to −12 eV, or −17 for K 3p, As 4s and As 4p. A shell may have gaps between its marks, so its centre is a mean and needn't be a level. Weight in a distant band can pull a mark far out, and the centre too.", "The shares of the highest filled and the lowest empty state are means over any states that are degenerate with them. Those within 0.3 eV can differ, since a flatter band nearby can outweigh that state.", "The rest of the states lies in shells that aren't named, such as most elements' outer s, or in no orbital, as between the atoms. Most metals' empty p shells aren't projected on, so their neighbours' counts and shares take in part of that weight."], "caution": "The crystal's structure or ground state is in some doubt; see the notes after the results.", "structure": {"cell": {"a": 6.437, "b": 14.308, "c": 5.954}, "sites": [["K", "4c", 0, 0.2046, 0.25], ["K", "4c", 0, 0.5821, 0.25], ["Pd", "4a", 0, 0, 0], ["As", "8g", 0.1871, 0.8869, 0.25]], "relaxed_in": "r²SCAN+rVV10", "starting_structure": "a calculated one from the Materials Project"}, "values": {"filled_shells": {"K 3p": {"electrons_per_atom": 6.0, "centre_eV": -14.89, "lower_mark_eV": -15.2, "upper_mark_eV": -14.7}, "Pd 4d": {"electrons_per_atom": 9.3, "centre_eV": -2.66, "lower_mark_eV": -4.3, "upper_mark_eV": -1.1}, "As 4s": {"electrons_per_atom": 1.7, "centre_eV": -10.64, "lower_mark_eV": -12.7, "upper_mark_eV": -6.7}, "As 4p": {"electrons_per_atom": 3.9, "centre_eV": -2.6, "lower_mark_eV": -5.5, "upper_mark_eV": -0.7}}, "shares_within_0.3_eV_of_the_valence_band_top_percent": {"Pd 4d": 65, "As 4p": 28, "the rest": 7}, "shares_within_0.3_eV_of_the_conduction_band_bottom_percent": {"As 4p": 72, "Pd 4d": 12, "As 4s": 1, "the rest": 15}, "shares_of_the_highest_filled_state_percent": {"Pd 4d": 68, "As 4p": 26, "the rest": 6}, "shares_of_the_lowest_empty_state_percent": {"As 4p": 77, "Pd 4d": 8, "the rest": 14}}, "ground_state": {"method": "r²SCAN+rVV10", "program": "our DFT code", "energy_above_hull_meV_per_atom": 0, "magnetic_order": "none"}, "notes_on_the_results": {"notes": ["The highest energy at which K 3p holds most of the states is −14.65 eV, and the next band begins 1.70 eV above that.", "The remaining notes are on the crystal's structure and ground state.", "At its size, the gap in r²SCAN+rVV10 is typically 20 to 40% too narrow, by our tests, and can be under half the real one."]}, "run_times": {"this_property": ["Our DFT code, r²SCAN+rVV10 single point with density of states (10 atoms, 5×5×5 k-mesh, 10×10×10 k-mesh for the density of states): 26 s on 16 vCPUs (AMD EPYC)."]}}